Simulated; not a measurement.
{"formula": "Fe4Pd15Te", "space_group": "P4/mmm", "property": "Bader charges", "method": {"name": "r²SCAN, with Bader's analysis of the density", "program": "our DFT code", "known_error": "In our tests on over 100 crystals, our DFT code's and VASP's mean charges of an element differed by 0.01 e in the median, and by about 0.3 e at most, in perchlorates, where our DFT code's match a calculation with all the electrons."}, "notes": ["Sites are numbered by element in the order of the structure's list, and are given only where an element's atoms differ by 0.05 e or more.", "A Bader charge is not an oxidation state: in a salt it's usually smaller, and in an alloy it also counts how the atoms share the space.", "Our own script averages the atoms' charges, and gives any maximum of the density on a bond between two like atoms of a non-metal or metalloid to those atoms.", "Electrons between the atoms, as in an electride, count as an atom's unless the density has a maximum there.", "The values leave out spin–orbit coupling.", "The remaining notes are on the crystal's structure and ground state.", "r²SCAN can give a metal moments that are too large, or that the real one lacks, and can choose the wrong order."], "caution": "The crystal's structure or ground state is in some doubt; see the notes after the results.", "structure": {"cell": {"a": 3.899, "c": 19.558}, "sites": [["Fe", "2g", 0, 0, 0.2074], ["Fe", "2g", 0, 0, 0.4023], ["Pd", "1c", 0.5, 0.5, 0], ["Pd", "2e", 0, 0.5, 0.5], ["Pd", "2h", 0.5, 0.5, 0.2081], ["Pd", "2h", 0.5, 0.5, 0.4027], ["Pd", "4i", 0, 0.5, 0.1112], ["Pd", "4i", 0, 0.5, 0.3056], ["Te", "1a", 0, 0, 0]], "relaxed_in": "r²SCAN", "starting_structure": "a calculated one from the Alexandria database"}, "values": {"mean_charges_e": {"Fe": 0.85, "Pd": -0.24, "Te": 0.27}, "charges_of_unlike_sites_e": {"Pd1": -0.14, "Pd2": -0.28, "Pd3": -0.25, "Pd4": -0.27, "Pd5": -0.2, "Pd6": -0.29}, "mean_basin_volumes_Å3": {"Fe": 10.8, "Pd": 15.7, "Te": 19.1}}, "ground_state": {"method": "r²SCAN", "program": "our DFT code", "energy_above_hull_meV_per_atom": 32, "magnetic_order": "ferromagnetic", "kind_of_order_is_decided_in_this_method": false}, "notes_on_the_results": {"notes": ["The remaining notes are on the crystal's structure and ground state.", "The magnetic order is undecided, since the lowest states are too close to rank with confidence."]}, "run_times": {"this_property": ["Our DFT code, r²SCAN single point with Bader charges (20 atoms, 784 k-points, spin-polarised): 4.7 min on 16 vCPUs (Intel Xeon)."]}}